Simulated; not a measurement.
{"formula": "C18H14N2O", "space_group": "C2/c", "property": "spin–orbit splittings at the band edges", "method": {"name": "r²SCAN with spin–orbit coupling", "program": "dft", "known_error": "In our tests on 11 semiconductors with no atom heavier than tellurium, r²SCAN's split-off energies were typically 5% under the measured ones (in Carrier and Wei, arXiv:cond-mat/0403409), while its gaps are usually too narrow, and its spin splittings have had only one test against measurement (Sakano et al., arXiv:1205.3005)."}, "notes": ["The bands, and so the gap, were made self-consistent with spin–orbit coupling, with no atom moved.", "The crystal has an inversion, which with time reversal keeps every level twofold, so no band's spins are split.", "Coordinates of k are in the reciprocal axes of the conventional cell.", "The remaining notes are on the crystal's structure and ground state.", "In a crystal of molecules, the gap in r²SCAN+rVV10 was typically 35 to 45% narrower than by G₀W₀ in our tests."], "structure": {"cell": {"a": 31.42, "b": 5.924, "c": 7.105, "beta": 95.27}, "sites": [["C", "8f", 0.0198, 0.1071, 0.3047], ["C", "8f", 0.0308, 0.3306, 0.3338], ["C", "8f", 0.0693, 0.4193, 0.4261], ["C", "8f", 0.1205, 0.316, 0.015], ["C", "8f", 0.1269, 0.1134, 0.1154], ["C", "8f", 0.1561, 0.4515, 0.9877], ["C", "8f", 0.1677, 0.0484, 0.1869], ["C", "8f", 0.1967, 0.3853, 0.0593], ["C", "8f", 0.2028, 0.1838, 0.159], ["H", "8f", 0.0383, 0.0387, 0.8551], ["H", "8f", 0.0909, 0.2884, 0.4875], ["H", "8f", 0.0994, 0.0113, 0.14], ["H", "8f", 0.152, 0.3953, 0.4049], ["H", "8f", 0.1721, 0.1085, 0.7646], ["H", "8f", 0.2238, 0.4907, 0.0338], ["H", "8f", 0.2347, 0.1322, 0.2133], ["O", "4e", 0, 0.4687, 0.25], ["N", "8f", 0.0793, 0.3701, 0.937]], "relaxed_in": "r²SCAN+rVV10", "starting_structure": "a measured one from the Crystallography Open Database"}, "values": {"r²SCAN_gap_without_the_coupling_eV": 2.02, "r²SCAN_gap_with_the_coupling_eV": 2.02, "valence_top_at": "near k = (0.04, 0.21, 0)", "conduction_bottom_at": "zone-boundary point k = (0.5, 0.5, 0)", "valence_spin_splitting_meV": 0, "valence_spin_splitting_coefficient_α_eV_Å": 0, "conduction_spin_splitting_meV": 0, "conduction_spin_splitting_coefficient_α_eV_Å": 0}, "ground_state": {"method": "r²SCAN+rVV10", "program": "dft", "energy_above_hull_meV_per_atom": 234, "magnetic_order": "none"}, "notes_on_the_results": {"notes": ["Without the coupling, neither edge is a threefold level that lies clear of the other bands, so no split-off energy is given.", "The remaining notes are on the crystal's structure and ground state.", "Its volume ends 7% smaller than in the measured structure from which it began. The calculation leaves out thermal and zero-point expansion."]}, "run_times": {"this_property": ["r²SCAN single point, 2 runs (70 atoms): 9 s (25 k-points) and 13 s (60 k-points) on 16 vCPUs (AMD EPYC).", "r²SCAN single point with band energies, 2 runs (70 atoms, 25 k-points): 14 s (bands at 28 k-points) and 16 s (bands at 37 k-points) on 16 vCPUs (AMD EPYC).", "r²SCAN+SOC single point with band energies (70 atoms, 25 k-points, with a search for the band edges over many further k-points): 30 s on 16 vCPUs (AMD EPYC).", "Together these used 22 vCPU-minutes."]}}